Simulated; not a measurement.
{"formula": "Ca2Nb3O8", "space_group": "C2/m", "property": "refractive index and optical absorption", "method": {"name": "r²SCAN by independent particles, moved to HSE06's gap, without excitons, local fields, phonons or spin–orbit coupling", "program": "dft", "known_error": "We have no test on magnets, and in our tests on 54 other crystals with direct gaps over 1.2 eV, it missed the refractive index measured below the gap by 3% on average."}, "notes": ["The onsets share the error of HSE06's gap. In our one test on a magnet of a 4d or 5d metal HSE06's gap was about 2 eV wider than the measured one, and in 44 magnetic insulators of 3d metals it missed by 0.7 eV on average.", "The remaining notes are on the crystal's structure and ground state.", "r²SCAN can choose the wrong magnetic order, or give one to a crystal that really has none."], "caution": "Some of these results are doubtful; see the notes after them.", "values": {"refractive_index_at_long_wavelengths": 2.61, "electronic_permittivity": 6.81, "refractive_index_at_589_nm": 1.73, "refractive_index_at_589_nm_by_polarisation": {"along c": 0.75, "at 36° from a": 2.1, "at 29° from b": 2.4}, "birefringence_at_long_wavelengths": 0.877, "birefringence_at_589_nm": 1.646, "abbe_number": null, "onset_of_direct_absorption_at_1_per_μm_eV": 1.38, "onset_above_band_gap_eV": 0.28, "onset_of_direct_absorption_at_10_per_μm_eV": 1.56, "direct_absorption_at_589_nm_per_μm": 21, "efficiency_of_an_ideal_solar_cell_0.5_μm_thick_by_direct_absorption_percent": 24.4}, "structure": {"cell": {"a": 11.697, "b": 6.112, "c": 5.213, "beta": 111.8}, "sites": [["Ca", "4i", 0.268, 0, 0.8267], ["Nb", "2a", 0, 0, 0], ["Nb", "4h", 0, 0.2837, 0.5], ["O", "4i", 0.0976, 0, 0.4156], ["O", "4i", 0.3826, 0, 0.5625], ["O", "8j", 0.1077, 0.2241, 0.8982]], "relaxed_in": "r²SCAN", "starting_structure": "a calculated one from the Open Quantum Materials Database"}, "ground_state": {"method": "r²SCAN", "program": "dft", "energy_above_hull_meV_per_atom": 103, "magnetic_order": "antiferromagnetic"}, "notes_on_the_results": {"notes": ["Every transition is moved up by 0.90 eV, which makes the least direct gap 1.37 eV, as in HSE06. The band gap in HSE06 is 1.10 eV, and without phonons nothing is absorbed between the two.", "The transition across r²SCAN's least direct gap is forbidden or nearly so: its Kane energy 2|p|²/m is under 0.01 eV. No transition at that point up to 3.0 eV higher has a mean Kane energy of 1 eV.", "Some polarisation reaches 1 per μm at 1.37 eV, and at 1.45 eV all of them do, a spread of 0.08 eV. The first polarisation lies at 11° from b and the last nearly perpendicular to the bc plane, 86° apart.", "Up to 8 eV, the mean ε₂, smoothed, has peaks of 10 at 1.7 eV, 8.3 at 4.5 eV and 3.9 at 5.9 eV.", "Light of 589 nm lies above the direct gap, so the index there is the real part of a complex one, which we haven't tested and which can change fast with the wavelength. The mean index doesn't rise from 656 nm to 486, where it is 1.95 and 1.57, so it has no Abbe number.", "Sunlight (AM1.5G) offers 44.3 mA/cm² above the band gap of 1.10 eV, of which a film 500 nm thick on a mirror, with no reflection at its front, absorbs 33.2 by direct transitions. With only the radiative loss of a perfect absorber with that gap, a film's efficiency would be 24.4%. That is as uncertain as the absorption near the edge.", "The shift exceeds the gap that it corrects, so the strength of the absorption near the edge is uncertain. Where that absorption is strong, the index is uncertain too, even at long wavelengths. In a magnet one shift for all transitions is crude, and those within an ion's own shell, which colour many such crystals, are missing.", "HSE06 can hold up moments and open a false gap in a compound of a 4d or 5d metal that is really a metal, as many ruthenates and molybdates are.", "The remaining notes are on the crystal's structure and ground state.", "Without a U, the gap in r²SCAN of a compound with moments on an open d shell can be several times too narrow."]}, "run_times": {"this_property": ["HSE06 single point with band energies (26 atoms, 24 k-points, bands at 5 k-points, spin-polarised): 88 s on 16 vCPUs (Intel Xeon).", "r²SCAN single point with independent-particle optics, 2 runs (26 atoms, 120 k-points, spin-polarised): 42 s (1 k-point for the optics, 80 empty bands) and 73 min (126 empty bands) on 16 vCPUs (AMD EPYC).", "Together these used 20 vCPU-hours."]}}